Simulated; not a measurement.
{"material": "amorphous SiO₂/largely crystalline HfO₂ with an oxide layer of 50% Ca and 50% U", "family": "dipole layers between amorphous silica and largely crystalline hafnia", "design": {"dopant": "U", "codopant": "Ca", "share": 50}, "added_cations_1e14_per_cm2": {"Ca": 3.63, "U": 3.63}, "method": "Learned potentials made this structure. NEP89 quenched the two films, and PET-MAD relaxed them, and then, with every mass set to 25 u, melted the middle of the stack at 5000 K, held it at 3200 K for 4.5 ps, cooled it to 1400 K in 9 ps and then to 100 K, and relaxed it. r²SCAN at 500 eV (PAW, Γ point, dipole correction) then relaxed it for up to 12 steps, towards 0.12 eV/Å. Atoms tagged 0 stayed where the potentials put them, and those tagged 2 moved as one body. The undoped stacks' and crystalline oxides' values were calculated beforehand in the DFT code, with the same PAW files. A threshold shift is the vacuum step of a blank, which is the same stack with a layer of HfO₂, less this stack's.", "check_against_measurements": "This method missed its check: for six elements, differences between mean shifts were 0.32 V off, where 0.25 was allowed and predicting no change gives 0.44. That supports a large change's direction, and not its size. The other quantities are unchecked. No measured shift was compared for Ca. No measured shift was compared for U.", "limits": "There is no silicon channel, gate metal or fixed charge, and the layer was put at the interface by hand. The potentials have no explicit long-range electrostatics. PET-MAD's energies favour large dipoles more than r²SCAN's do, so it probably exaggerates differences between layers. The slab's free faces can set its gap. The melt's height is fixed by an assumed volume for each oxide, which the added thickness mostly repeats.", "note": "This is one small glass. Its step scatters from glass to glass by 0.6 to 1.2 V, depending on the layer, so only the mean of many is a prediction. A state's shares are as the DFT code divides it among the atoms, and another division would give other shares.", "zero_of_the_shifts": "The blank only adds HfO₂ to HfO₂, which should shift nothing, yet its vacuum step lies 0.26 ± 0.05 V from that of the stack with no layer, for an unknown cause. So the zero of these shifts is unsure by about that much, and those from the blank were mostly more negative than the measured ones.", "threshold_shift_of_all_cells_V": {"mean": -0.321, "standard_error": 0.074, "cells": 124, "mean_from_the_stack_with_no_layer": -0.041}, "r2SCAN": {"vacuum_step_hafnia_less_silica_eV": -2.352, "slab_gap_eV": 1.904, "highest_filled_state_shares": {"O": 0.93, "Si": 0.01, "Hf": 0.0, "Ca": 0.01, "U": 0.04}, "lowest_empty_state_shares": {"O": 0.1, "Si": 0.0, "Hf": 0.0, "Ca": 0.0, "U": 0.89}, "threshold_shift_V": 1.013, "largest_force_left_eV_per_angstrom": 0.955, "dopants": {"Ca": {"effective_coordination_number": 5.0, "oxygen_bond_angstrom": 2.358, "share_of_its_oxygens_on_Si": 0.53, "share_of_its_oxygens_on_Hf": 0.32}, "U": {"effective_coordination_number": 4.25, "oxygen_bond_angstrom": 1.993, "share_of_its_oxygens_on_Si": 0.47, "share_of_its_oxygens_on_Hf": 0.16}}, "Si_O_Si_bridges": 41, "oxygens_on_one_Si": 15, "O_O_bonds": 0}, "structure_from_the_learned_potentials": {"cell_angstrom": [10.5, 10.5, 30.0], "elements": "O Si O O O O Si O O O Si O O O Si O O Si O Si O Si O O O Si O Si Si O Si Si O O O O Si O O O O O Si O O O O O Si Si Si Si O O O O O O O O Si O O Si Si Si O O Si O Si O Hf O O O Hf Hf Hf O O O Hf Hf O O O Hf Hf O O Hf O O O O Hf O O Hf Hf Hf O O O O O O Hf O Hf O O O O O Hf O Hf Hf O Hf O Hf O O O O O O Hf O Hf O O O O O Hf Hf O O O O O O Ca O O O O O U O O Ca O Ca Ca O U O O O U U O O", "tags": "101011110110010110111010100010111101110000100001001010100100000101101100222222211122122112121111122112221122211121212121212121212211221212111211111111111111111111111111", "positions_angstrom": [[4.534, 5.751, 17.378], [9.276, 6.598, 8.939], [3.682, 9.501, 11.55], [2.996, 5.014, 5.222], [6.655, 1.757, 11.66], [0.301, 9.651, 11.562], [2.96, 7.283, 13.143], [10.182, 1.469, 12.581], [1.563, 6.036, 6.953], [8.744, 6.155, 10.399], [3.721, 10.012, 13.068], [9.256, 2.443, 7.507], [2.486, 1.594, 8.947], [7.858, 7.847, 19.424], [8.118, 1.306, 7.396], [2.429, 0.432, 13.244], [5.528, 3.328, 16.794], [5.619, 5.34, 8.493], [4.941, 7.809, 10.07], [4.588, 9.353, 10.254], [0.989, 1.603, 15.15], [3.418, 9.474, 7.476], [5.942, 10.193, 10.279], [8.483, 7.932, 8.421], [6.684, 6.934, 11.826], [4.455, 5.193, 5.925], [5.246, 6.572, 5.563], [1.819, 4.564, 6.29], [6.277, 1.434, 13.243], [4.248, 5.209, 7.583], [5.284, 6.627, 11.09], [1.258, 2.348, 9.695], [3.158, 3.06, 13.685], [2.707, 6.106, 14.26], [0.328, 7.123, 8.886], [9.249, 7.762, 12.363], [9.998, 0.496, 11.247], [1.794, 2.825, 11.13], [0.644, 3.569, 8.794], [4.739, 2.2, 7.639], [10.146, 8.079, 6.512], [4.772, 8.794, 6.901], [0.102, 8.567, 12.769], [6.522, 4.073, 7.974], [7.016, 1.912, 6.362], [3.622, 9.763, 9.079], [6.17, 6.789, 8.021], [8.468, 0.129, 10.909], [5.922, 2.996, 6.883], [5.887, 7.631, 6.648], [7.098, 0.794, 10.378], [8.675, 8.676, 6.995], [0.039, 6.303, 14.874], [8.685, 10.321, 7.044], [0.078, 1.253, 9.942], [0.257, 4.085, 6.187], [2.465, 3.141, 6.811], [10.375, 9.249, 14.207], [2.119, 8.528, 7.329], [7.323, 1.287, 8.81], [10.026, 3.853, 7.64], [3.101, 0.407, 6.743], [5.366, 3.873, 5.623], [8.283, 6.548, 11.929], [0.922, 7.451, 7.392], [5.724, 4.644, 17.696], [8.346, 5.444, 13.088], [9.201, 5.213, 8.04], [1.264, 5.329, 14.534], [5.398, 5.322, 10.098], [3.167, 1.871, 7.491], [7.318, 8.254, 6.158], [9.771, 2.363, 23.248], [8.416, 9.367, 24.709], [3.165, 5.863, 24.718], [8.416, 5.863, 24.71], [9.784, 5.862, 23.241], [7.114, 4.111, 24.348], [9.784, 9.364, 23.24], [10.377, 7.559, 19.114], [7.352, 2.616, 20.096], [10.371, 9.302, 21.11], [1.869, 7.613, 24.348], [7.121, 7.614, 24.34], [10.254, 2.266, 17.37], [8.357, 0.627, 22.758], [5.966, 2.365, 24.776], [8.951, 5.97, 19.189], [6.349, 7.444, 20.731], [3.108, 4.106, 22.767], [9.854, 3.889, 19.46], [1.861, 0.615, 24.355], [8.824, 3.737, 15.264], [7.751, 0.162, 19.56], [2.283, 0.168, 19.045], [4.903, 5.915, 21.12], [0.683, 4.019, 17.467], [0.713, 2.363, 24.778], [5.636, 4.111, 22.964], [3.64, 5.92, 19.336], [0.999, 4.297, 20.716], [4.531, 5.864, 23.246], [0.388, 4.111, 22.965], [5.976, 5.868, 24.768], [1.292, 2.419, 21.206], [2.242, 5.895, 20.983], [3.12, 7.616, 22.764], [5.635, 0.617, 22.964], [4.519, 2.365, 23.255], [5.012, 2.377, 21.219], [6.115, 0.788, 20.524], [2.577, 7.639, 19.087], [5.977, 9.362, 24.77], [5.309, 9.366, 21.104], [5.646, 7.615, 22.952], [1.982, 4.634, 18.928], [7.114, 0.616, 24.347], [6.334, 5.685, 15.305], [4.531, 9.365, 23.248], [1.298, 0.479, 20.828], [3.157, 2.366, 24.736], [9.29, 9.389, 19.213], [8.358, 4.104, 22.759], [6.206, 4.048, 20.864], [0.724, 5.867, 24.772], [5.103, 7.636, 19.177], [3.165, 9.366, 24.72], [10.158, 5.919, 21.07], [0.387, 0.618, 22.965], [3.106, 0.627, 22.769], [3.789, 9.305, 19.536], [2.464, 9.257, 21.062], [1.863, 4.11, 24.354], [8.408, 2.365, 24.727], [1.689, 4.502, 15.863], [0.398, 7.614, 22.955], [0.807, 4.313, 13.373], [8.371, 7.616, 22.754], [8.84, 1.969, 18.769], [1.179, 7.598, 20.701], [2.326, 2.508, 17.53], [0.723, 9.361, 24.771], [9.831, 5.529, 17.409], [5.758, 2.621, 14.207], [4.047, 6.55, 12.154], [8.243, 7.361, 15.815], [4.508, 4.385, 14.893], [3.994, 0.948, 16.025], [7.65, 1.606, 17.125], [10.18, 0.837, 19.714], [7.416, 5.663, 20.632], [6.115, 9.795, 16.49], [1.875, 0.838, 16.91], [5.099, 0.283, 13.299], [1.851, 9.566, 16.458], [9.385, 0.68, 15.012], [4.973, 0.397, 19.019], [6.096, 7.512, 16.707], [10.492, 8.133, 16.166], [7.379, 0.782, 14.237], [1.53, 2.335, 13.176], [3.626, 8.584, 13.893], [5.122, 4.274, 19.212], [7.217, 5.286, 17.904], [8.39, 5.515, 15.271], [5.902, 1.194, 16.232], [1.471, 7.638, 12.619], [9.71, 9.9, 17.411]]}, "structure_after_r2SCAN": {"cell_angstrom": [10.5, 10.5, 30.0], "elements": "O Si O O O O Si O O O Si O O O Si O O Si O Si O Si O O O Si O Si Si O Si Si O O O O Si O O O O O Si O O O O O Si Si Si Si O O O O O O O O Si O O Si Si Si O O Si O Si O Hf O O O Hf Hf Hf O O O Hf Hf O O O Hf Hf O O Hf O O O O Hf O O Hf Hf Hf O O O O O O Hf O Hf O O O O O Hf O Hf Hf O Hf O Hf O O O O O O Hf O Hf O O O O O Hf Hf O O O O O O Ca O O O O O U O O Ca O Ca Ca O U O O O U U O O", "tags": "101011110110010110111010100010111101110000100001001010100100000101101100222222211122122112121111122112221122211121212121212121212211221212111211111111111111111111111111", "positions_angstrom": [[4.686, 5.86, 17.29], [9.276, 6.598, 8.939], [3.967, 9.567, 11.568], [2.996, 5.014, 5.222], [6.568, 1.603, 11.612], [0.384, 9.632, 11.486], [3.053, 7.24, 13.072], [10.282, 1.409, 12.574], [1.563, 6.036, 6.953], [8.771, 6.147, 10.413], [3.902, 9.955, 13.108], [9.256, 2.443, 7.507], [2.486, 1.594, 8.947], [8.218, 7.888, 19.309], [8.118, 1.306, 7.396], [2.623, 0.397, 13.233], [5.621, 3.256, 16.782], [5.619, 5.34, 8.493], [4.845, 7.728, 10.007], [4.665, 9.304, 10.169], [1.213, 1.516, 15.132], [3.418, 9.474, 7.476], [6.109, 9.983, 10.104], [8.483, 7.932, 8.421], [6.734, 7.046, 11.757], [4.455, 5.193, 5.925], [5.246, 6.572, 5.563], [1.819, 4.564, 6.29], [6.37, 1.363, 13.226], [4.248, 5.209, 7.583], [5.348, 6.621, 11.042], [1.256, 2.345, 9.67], [3.259, 3.074, 13.528], [2.805, 6.054, 14.166], [0.328, 7.123, 8.886], [9.348, 7.768, 12.341], [10.053, 0.474, 11.218], [1.818, 2.807, 11.106], [0.644, 3.569, 8.794], [4.739, 2.2, 7.639], [10.146, 8.079, 6.512], [4.772, 8.794, 6.901], [0.226, 8.554, 12.7], [6.522, 4.073, 7.974], [7.016, 1.912, 6.362], [3.622, 9.763, 9.079], [6.17, 6.789, 8.021], [8.515, 0.117, 10.928], [5.922, 2.996, 6.883], [5.887, 7.631, 6.648], [7.132, 0.694, 10.33], [8.675, 8.676, 6.995], [0.198, 6.276, 14.739], [8.685, 10.321, 7.044], [0.075, 1.257, 9.915], [0.257, 4.085, 6.187], [2.465, 3.141, 6.811], [10.579, 9.219, 14.153], [2.119, 8.528, 7.329], [7.323, 1.287, 8.81], [10.026, 3.853, 7.64], [3.101, 0.407, 6.743], [5.366, 3.873, 5.623], [8.316, 6.607, 11.914], [0.922, 7.451, 7.392], [6.037, 4.8, 17.309], [8.3, 5.546, 13.138], [9.201, 5.213, 8.04], [1.387, 5.253, 14.419], [5.479, 5.289, 10.108], [3.167, 1.871, 7.491], [7.318, 8.254, 6.158], [10.41, 2.421, 23.178], [9.055, 9.425, 24.638], [3.804, 5.921, 24.648], [9.055, 5.92, 24.639], [10.423, 5.92, 23.171], [7.753, 4.168, 24.277], [10.422, 9.422, 23.169], [10.751, 7.597, 18.984], [7.723, 2.67, 19.943], [10.745, 9.39, 20.976], [2.508, 7.67, 24.278], [7.76, 7.671, 24.269], [10.401, 2.376, 17.159], [8.996, 0.685, 22.688], [6.605, 2.423, 24.706], [9.269, 6.001, 19.076], [6.733, 7.48, 20.624], [3.746, 4.163, 22.697], [10.197, 3.992, 19.298], [2.5, 0.673, 24.285], [8.948, 3.742, 15.214], [8.212, 0.198, 19.566], [2.764, 0.241, 18.998], [5.327, 5.958, 21.034], [0.945, 4.041, 17.413], [1.352, 2.421, 24.707], [6.275, 4.168, 22.893], [4.003, 5.946, 19.254], [1.307, 4.368, 20.599], [5.17, 5.921, 23.175], [1.027, 4.168, 22.895], [6.615, 5.926, 24.698], [1.244, 2.439, 21.138], [2.621, 5.931, 20.921], [3.759, 7.673, 22.693], [6.274, 0.675, 22.893], [5.158, 2.422, 23.184], [5.452, 2.444, 21.128], [6.541, 0.845, 20.451], [2.964, 7.712, 19.043], [6.616, 9.419, 24.699], [5.739, 9.407, 21.047], [6.285, 7.672, 22.881], [2.288, 4.703, 18.841], [7.753, 0.674, 24.276], [6.414, 5.408, 15.745], [5.17, 9.423, 23.177], [1.588, 0.514, 20.658], [3.796, 2.424, 24.666], [9.657, 9.379, 19.037], [8.997, 4.162, 22.689], [6.549, 4.121, 20.634], [1.363, 5.924, 24.702], [5.482, 7.688, 19.086], [3.804, 9.424, 24.649], [10.574, 5.986, 20.973], [1.026, 0.675, 22.894], [3.745, 0.685, 22.698], [4.177, 9.347, 19.531], [2.797, 9.324, 21.021], [2.502, 4.168, 24.284], [9.047, 2.423, 24.657], [1.886, 4.46, 15.747], [1.037, 7.672, 22.884], [0.856, 4.224, 13.319], [9.01, 7.673, 22.684], [9.118, 1.952, 18.611], [1.566, 7.641, 20.587], [2.452, 2.518, 17.553], [1.362, 9.418, 24.7], [10.148, 5.629, 17.242], [5.812, 2.566, 14.173], [4.159, 6.495, 12.145], [8.345, 7.346, 15.698], [4.497, 4.31, 14.873], [4.077, 0.961, 16.116], [7.841, 1.582, 17.104], [10.693, 0.78, 19.264], [7.824, 5.712, 20.576], [6.221, 9.861, 16.377], [2.045, 0.806, 16.927], [5.282, 0.151, 13.528], [2.11, 9.501, 16.539], [9.536, 0.658, 15.069], [5.417, 0.41, 18.965], [6.207, 7.638, 16.63], [10.782, 8.089, 16.062], [7.567, 0.851, 14.187], [1.644, 2.257, 13.113], [3.726, 8.503, 13.869], [5.512, 4.432, 18.995], [7.574, 5.296, 17.843], [8.599, 5.513, 15.279], [6.054, 1.259, 16.166], [1.593, 7.622, 12.505], [9.885, 9.859, 17.182]]}, "run_times": ["melt and quench of 2 cells with the learned potential PET-MAD, 64 runs (168 atoms): 3,967 to 7,503 s each on 4 vCPUs (AMD EPYC).", "r²SCAN relaxation, 128 runs (168 atoms): 435 to 2,648 s each on 16 vCPUs (AMD EPYC, Intel Xeon).", "HSE06 single point, 4 runs (168 atoms): 721 to 2,052 s each on 16 vCPUs (AMD EPYC, Intel Xeon)."]}